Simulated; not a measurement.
{"formula": "MgNbIr2", "space_group": "P4/mmm", "property": "orbital make-up of the electronic states", "method": {"name": "r²SCAN, with Löwdin's projections of the states", "program": "our DFT code", "known_error": "In our tests on 61 crystals, our DFT code and VASP agreed within 0.05 eV on a centre and 1 point on a share nine times in ten, but another choice of orbitals often changes a share by 10 to 60% of itself, and typically moves a centre by 0.1 eV, or by 0.3 for an early metal's d and 0.7 for a metal's p."}, "notes": ["Our DFT code projects the states on free atoms' orbitals, made orthogonal by Löwdin's method, and our own script averages over energy, so counts and shares are approximate.", "A shell's centre is the mean energy of the middle 80% of its filled states, over all its element's atoms, and its marks are the means around their 10% and 90% points. Its count includes its share of the bonds, so a formally empty shell has one too.", "Energies are from the Fermi level, and states are counted down to −12 eV, or −17 for Nb 4d. A shell may have gaps between its marks, so its centre is a mean and needn't be a level. Weight in a distant band can pull a mark far out, and the centre too.", "Densities of states are of both spins, and are converged to about 5%, except beside narrow peaks and in dips. Those at the Fermi level are averaged over about 0.1 eV, so beside a steep edge they take in its tail.", "The rest of the states lies in shells that aren't named, such as most elements' outer s, or in no orbital, as between the atoms. Most metals' empty p shells aren't projected on, so their neighbours' counts and shares take in part of that weight.", "These states are calculated without spin–orbit coupling, which would split Ir 5d."], "structure": {"cell": {"a": 3.002, "c": 6.902}, "sites": [["Mg", "1a", 0, 0, 0], ["Nb", "1b", 0, 0, 0.5], ["Ir", "2h", 0.5, 0.5, 0.2526]], "relaxed_in": "r²SCAN", "starting_structure": "a calculated one from the Alexandria database"}, "values": {"filled_shells": {"Nb 4d": {"electrons_per_atom": 4.1, "centre_eV": -3.37, "lower_mark_eV": -5.5, "upper_mark_eV": -0.5}, "Ir 5d": {"electrons_per_atom": 8.1, "centre_eV": -3.06, "lower_mark_eV": -5.0, "upper_mark_eV": -1.3}}, "states_at_the_fermi_level_per_eV_per_atom": 0.68, "mean_states_per_eV_per_atom_in_ranges_from_the_fermi_level": {"−1.5 to 0 eV": 0.61, "−0.3 to 0 eV": 0.67, "0 to 0.3 eV": 0.66, "0 to 1.5 eV": 0.54}, "shares_at_the_fermi_level_percent": {"Nb 4d": 44, "Ir 5d": 37, "the rest": 19}, "states_at_the_fermi_level_per_eV_per_atom_of_its_element": {"Nb 4d": 1.2, "Ir 5d": 0.49}}, "ground_state": {"method": "r²SCAN", "program": "our DFT code", "energy_above_hull_meV_per_atom": 38, "magnetic_order": "none"}, "notes_on_the_results": {"notes": ["Within 1.5 eV of the Fermi level the density of states, per eV and atom and averaged over about 0.1 eV, is highest (0.99) at the lower end of that range. Within 1.5 eV of the Fermi level it is lowest (0.38) at −0.85 eV."]}, "run_times": {"this_property": ["Our DFT code, r²SCAN single point with density of states (4 atoms, 720 k-points, 4,840-point k-mesh for the density of states): 27 s on 4 vCPUs (AMD EPYC)."]}}